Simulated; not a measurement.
{"formula": "FePd8Ga2", "space_group": "C2/m", "property": "plasma frequency and Fermi velocity", "method": {"name": "r²SCAN", "program": "The DFT code and BoltzTraP2 26.3.1", "known_error": "In our tests on 28 metals, its plasma frequencies missed the measured ones by 13% in the median and were mostly too high, most of all in the magnets Fe and FeSn, at 1.7 and 2.6 times the measured."}, "notes": ["BoltzTraP2 interpolated the bands from 2646 irreducible k-points. The sums over the Fermi surface are at 300 K, without spin–orbit coupling. The plasma frequency is Drude's, unscreened. All electrons are taken to have one mean free path λ, which isn't calculated. Correlations that make electrons heavier are left out.", "These are the figures of the magnetic order that is given, and can change much with that order.", "The remaining notes are on the crystal's structure and ground state.", "r²SCAN puts the magnetic metals Cr, Fe and Co too low in energy beside many of their compounds, so one that has been made can seem unstable, most of all where that element is among its competing phases.", "r²SCAN can give a metal moments that are too large, or that the real one lacks, and can choose the wrong order."], "caution": "The crystal's structure or ground state is in some doubt; see the notes after the results.", "values": {"plasma_frequency_eV": 4.28, "rms_fermi_velocity_1e5_m_per_s": 4.7, "resistivity_times_mean_free_path_1e-16_ohm_m2": 15.1, "lowest_plasma_frequency_eV": 3.87, "highest_plasma_frequency_eV": 4.6, "resistivity_times_mean_free_path_along_best_axis_1e-16_ohm_m2": 14.1, "resistivity_times_mean_free_path_along_worst_axis_1e-16_ohm_m2": 15.8, "spin_polarisation_of_current_percent": 46}, "structure": {"cell": {"a": 13.563, "b": 4.075, "c": 6.204, "beta": 110.19}, "sites": [["Fe", "2a", 0, 0, 0], ["Pd", "4i", 0.1037, 0, 0.4601], ["Pd", "4i", 0.1744, 0, 0.9298], ["Pd", "4i", 0.3443, 0, 0.7821], ["Pd", "4i", 0.4624, 0, 0.2625], ["Ga", "4i", 0.2874, 0, 0.3404]], "relaxed_in": "r²SCAN", "starting_structure": "a calculated one from the Alexandria database"}, "ground_state": {"method": "r²SCAN", "program": "dft", "energy_above_hull_meV_per_atom": 48, "magnetic_order": "ferromagnetic", "kind_of_order_is_decided_in_this_method": false}, "notes_on_the_results": {"notes": ["The plasma frequency is 4.60 eV at 30° from [101], 4.32 at 13° from [10−1] and 3.87 along b, with a root mean square of 4.28.", "The resistivity times λ is 14.1 × 10⁻¹⁶ Ω m² normal to the ab plane, 15.6 along b and 15.8 along a, with a harmonic mean of 15.1.", "The mean plasma frequency is 3.65 eV for the majority spin and 2.22 eV for the minority spin, which add in squares. In these sums the two spins have 0.17 and 0.30 states per eV and atom, with root-mean-square velocities of 6.68 and 3.05 × 10⁵ m/s. With one relaxation time, the current's spin polarisation is 46%, in favour of the majority spin.", "The remaining notes are on the crystal's structure and ground state.", "The magnetic order is undecided, since the lowest states are too close to rank with confidence."]}, "run_times": {"this_property": ["r²SCAN single point with band energies, 15 runs (11 atoms, 576 k-points, spin-polarised): from 28 s to 62 s (both of those: bands at 378 k-points) on 16 vCPUs, summing to 9.7 min.", "BoltzTraP2, band interpolation and Boltzmann transport, 4 runs (11 atoms): from 17 s (12 bands, 137 irreducible k-points) to 83 s (14 bands, 2,646 irreducible k-points) on 4 vCPUs (AMD EPYC), summing to 2.5 min.", "Together these used 2.8 vCPU-hours."]}}